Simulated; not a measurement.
{"formula": "LaMgIr2Ge2", "space_group": "P-3m1", "property": "Mössbauer parameters", "of": {"nucleus": "193Ir"}, "method": {"name": "r²SCAN", "program": "dft", "known_error": "These runs use's own PAW data, which differ from the ground state's."}, "notes": ["Spin–orbit coupling is left out, which can move the gradients at and beside Ir. In our tests it moved some heavy elements' by next to nothing, and Bi's in Bi₂Se₃ by over half."], "caution": "The crystal's structure or ground state is in some doubt; see the notes after the results.", "structure": {"cell": {"a": 4.325, "c": 7.045}, "sites": [["La", "1a", 0, 0, 0], ["Mg", "1b", 0, 0, 0.5], ["Ir", "2d", "1/3", "2/3", 0.3095], ["Ge", "2d", "1/3", "2/3", 0.6941]], "relaxed_in": "r²SCAN", "starting_structure": "a calculated one from the Alexandria database"}, "values": {"sites": {"Ir": {"isomer_shift_mm_per_s": 0.65, "quadrupole_splitting_mm_per_s": 3.28, "Vzz_1e21_V_per_m2": 21.3, "asymmetry": 0, "Vzz_axis": "along c (towards a neighbouring Ge)"}}}, "ground_state": {"method": "r²SCAN", "program": "dft", "energy_above_hull_meV_per_atom": 76, "magnetic_order": "none"}, "notes_on_the_results": {"notes": ["The parameters are for atoms at rest. Velocities are for the γ ray of 73 keV. The splitting has the sign of eQVzz, for the ground level's tabulated quadrupole moment Q of +751 mb (Stone, IAEA, INDC(NDS)-0833, 2021).", "By Löwdin's projections in the DFT code, Ir's d orbitals hold 8.25 electrons, and dxy + dx²−y² − (dxz + dyz)/2 − dz² is −0.01, with z along the axis of Vzz. These counts move charge from anions to cations, so they compare only between sites with like neighbours, and to about 0.03 electron. A positive imbalance makes Vzz more positive, but uneven p orbitals, which aren't counted, often outweigh it.", "The isomer shift is against Ir metal, from the density at the nucleus by a straight line that is fitted to the measured shifts of 7 sites. So few sites make the known error itself unsure, and five of them are complex ions, which we calculated in salts of our own choice.", "The remaining notes are on the crystal's structure and ground state.", "Started from a learned potential's guess instead, DFT relaxes the crystal into another form, with space group P-3m1 and 18.85 Å³ per atom, which is 40 meV per atom lower, and which the energy above the hull doesn't count."]}, "run_times": {"this_property": ["r²SCAN single point with electric field gradients (6 atoms, 3,600 k-points): 80 s on 4 vCPUs (Intel Xeon).", "r²SCAN single point with electric field gradients on a coarser k-mesh as a check (6 atoms, 2,025 k-points): 30 s on 4 vCPUs (Intel Xeon).", "r²SCAN single point (6 atoms, 972 k-points): 20 s on 4 vCPUs (AMD EPYC).", "Together these used 8.7 vCPU-minutes."]}}